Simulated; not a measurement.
{"formula": "Ca4PtO6", "space_group": "R-3c", "property": "Seebeck coefficient against doping and temperature", "of": {"carriers": "holes"}, "method": {"name": "Boltzmann equation at a constant relaxation time, on r²SCAN's bands with spin–orbit coupling", "program": "The DFT code and BoltzTraP2 26.3.1"}, "notes": ["BoltzTraP2 interpolated the bands from 86 k-points that symmetry leaves distinct, and misses further points near the edges by about 1 meV.", "Each mass is that of one parabolic band with as many holes and the same conductivity or Seebeck coefficient.", "The values without an axis are for grains of all orientations side by side.", "While one sign of carrier conducts, the coefficient depends on how the relaxation time changes with energy, and not on its length. The second set of values has scattering in proportion to the density of states, which in doped crystals missed measurements by more, nearly always falling short, and sometimes had the wrong sign.", "Doping only moves the Fermi level in the static crystal's bands, which is crude at 10²¹ per cm³. Phonon drag and polarons are left out, and whether the crystal can be so doped or so heated isn't calculated.", "The remaining notes are on the crystal's structure and ground state.", "In our tests on compounds of Rh, Ir, Pd, Pt or Au with oxygen or a halogen, the gap in r²SCAN was typically 30 to 50% narrower than HSE06's, which may itself be too wide."], "caution": "Some of these results are doubtful; see the notes after them.", "structure": {"cell": {"a": 9.317, "c": 11.209}, "sites": [["Ca", "6a", 0, 0, 0.25], ["Ca", "18e", 0.3635, 0, 0.25], ["Pt", "6b", 0, 0, 0], ["O", "36f", 0.0334, 0.1923, 0.3951]], "relaxed_in": "r²SCAN", "starting_structure": "a measured one from the Crystallography Open Database"}, "values": {"net_doping_per_cm3": [1e+18, 1e+19, 1e+20, 1e+21], "seebeck_coefficient_microvolt_per_K": {"300 K": [777, 579, 380, 177], "600 K": [813, 615, 416, 215], "900 K": [830, 632, 433, 232]}, "seebeck_coefficient_with_scattering_by_density_of_states_microvolt_per_K": {"300 K": [784, 586, 388, 190], "600 K": [834, 636, 438, 238], "900 K": [853, 654, 456, 256]}, "seebeck_coefficient_by_axis_microvolt_per_K": {"a": {"300 K": [771, 573, 374, 172], "600 K": [813, 614, 416, 216], "900 K": [832, 633, 435, 234]}, "c": {"300 K": [789, 590, 391, 188], "600 K": [815, 616, 418, 215], "900 K": [828, 629, 431, 229]}}, "conductivity_over_relaxation_time_1e18_per_ohm_m_s": {"300 K": [0.0024, 0.024, 0.24, 2.2], "600 K": [0.0016, 0.016, 0.16, 1.5], "900 K": [0.0013, 0.013, 0.13, 1.2]}, "conductivity_over_relaxation_time_by_axis_1e18_per_ohm_m_s": {"a": {"300 K": [0.0024, 0.024, 0.24, 2.1], "600 K": [0.0016, 0.016, 0.16, 1.5], "900 K": [0.0013, 0.013, 0.12, 1.2]}, "c": {"300 K": [0.0024, 0.024, 0.23, 2.2], "600 K": [0.0017, 0.017, 0.17, 1.6], "900 K": [0.0013, 0.013, 0.13, 1.3]}}, "fermi_level_below_the_valence_band_top_eV": {"300 K": [-0.19, -0.13, -0.07, -0.01], "600 K": [-0.42, -0.3, -0.18, -0.06], "900 K": [-0.66, -0.48, -0.3, -0.11]}, "conductivity_mass_in_electron_masses": {"300 K": [12, 12, 12, 13], "600 K": [17, 17, 17, 19], "900 K": [22, 22, 22, 23]}, "seebeck_mass_in_electron_masses": {"300 K": [9.0, 9.0, 8.9, 7.9], "600 K": [6.0, 6.0, 5.9, 5.5], "900 K": [4.5, 4.5, 4.5, 4.2]}, "highest_power_factor_over_relaxation_time_1e10_W_per_m_K2_s": {"300 K": 6.9, "600 K": 7.0, "900 K": 6.5}, "doping_at_that_power_factor_per_cm3": {"300 K": 8e+20, "600 K": 1e+21, "900 K": 1e+21}, "seebeck_coefficient_at_that_power_factor_microvolt_per_K": {"300 K": 194, "600 K": 215, "900 K": 232}, "gap_of_these_bands_eV": 2.8}, "ground_state": {"method": "r²SCAN", "program": "dft", "energy_above_hull_meV_per_atom": 5, "magnetic_order": "none"}, "notes_on_the_results": {"notes": ["The holes are so heavy that they may hop rather than move in bands, which the calculation assumes.", "The bands have a gap of 2.80 eV, against a gap of 2.86 eV without spin–orbit coupling.", "Within 0.3 eV of their top, the valence bands have maxima at the zone-boundary point k = (0.5, 0.5, 0) (one valley) and at Γ (one valley, 0.02 eV lower). Here k is in the reciprocal axes of the conventional cell. Valleys with a barrier of under 15 meV between them count as one.", "The highest power factor is sought among the dopings of 10¹⁷ to 10²¹ per cm³ that give the coefficient the carriers' own sign, and leave the Fermi level within 0.5 eV of the gap. At 600 and 900 K it is still rising at one of those limits."], "on_the_method": {"known_error": "In our only tests with gaps over 1 eV in r²SCAN, on three oxides and TiCoSb, whose gaps reach 2.2 eV, it fell short of all 14 measured coefficients, typically by a third."}}, "run_times": {"this_property": ["r²SCAN+SOC single point with band energies, 2 runs (22 atoms, 32 k-points): 26 s (bands at 23 k-points) and 65 s (bands at 103 k-points) on 16 vCPUs (AMD EPYC).", "BoltzTraP2, band interpolation and Boltzmann transport (22 atoms, 10 bands, 86 irreducible k-points): 5 s on 4 vCPUs (AMD EPYC).", "BoltzTraP2, band interpolation and search for valleys (22 atoms, 10 bands, 86 irreducible k-points): 3 s on 4 vCPUs (AMD EPYC).", "Together these used 25 vCPU-minutes."]}}